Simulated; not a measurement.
{"formula": "PaHCl2", "space_group": "R3m", "property": "relaxed structure and formation energy", "method": {"name": "r²SCAN+rVV10", "program": "dft", "known_error": "On compounds of Pa to Cm in our tests, with or without rVV10, it missed over 50 measured formation enthalpies by 0.07 to 0.08 eV per atom and 147 volumes by 2.2% on average. Its competing phases and elements may have used any of our builds. Put on one zero, their energies agreed within 0.13 meV per atom in nine of ten, but about one magnetic run in fifty ended in another state."}, "notes": ["A learned potential took the relaxation's first steps, and DFT finished it. No distortion of lower symmetry was looked for, except any that an order of spins or orbitals brings, so the crystal may be unstable against one.", "The values with spin–orbit coupling rest on a further run, with no atom moved and the spins started along c. All the others leave it out. With Pa to Cm we haven't tested the coupling's effect on the formation energy against measurement, and it can differ much between functionals and between programs.", "The hull is built from a list of measured and predicted phases of these elements, in the same method. Most of those were relaxed by a learned potential and then loosely by DFT, which in a few left the potential's cell as it was.", "In our tests the cohesive energies of Th to Cm missed by up to 1 eV per atom.", "The formation energy leaves out zero-point energy, which matters with so much hydrogen.", "A label such as Cl1 counts that element's sites, in the structure's order.", "The formation energy is relative to tetragonal Pa, H₂ molecules and Cl₂ molecules.", "Our list of phases has no other structure of this formula, so none was compared.", "Few compounds of Pa have been made, so a missing competing phase is likelier than usual.", "A partly filled 5f shell has several states in r²SCAN, and a calculation can end in one that is up to 0.1 eV per atom above the lowest, with another gap and another ranking of the magnetic orders. In our tests, r²SCAN's volumes for metals with moments on uranium, plutonium or americium ran from 6% too small to 15% too large.", "Protactinium has no stable isotope, so this crystal is radioactive.", "Without a U, r²SCAN+rVV10 can turn an insulating oxide or halide with moments into a metal.", "r²SCAN+rVV10 can give a metal moments that are too large, or that the real one lacks, and can choose the wrong order."], "caution": "Some of these results are doubtful; see the notes after them.", "structure": {"cell": {"a": 3.798, "c": 19.988}, "sites": [["Pa", "3a", 0, 0, 0], ["H", "3a", 0, 0, 0.3334], ["Cl", "3a", 0, 0, 0.5727], ["Cl", "3a", 0, 0, 0.7606]], "relaxed_in": "r²SCAN+rVV10", "before_relaxation": {"source": "a calculated one from the Alexandria database", "space_group": "Cm", "cell": {"a": 6.588, "b": 3.803, "c": 7.606, "beta": 105.95}, "sites": [["Pa", "2a", 0, 0, 0], ["H", "2a", 0.3333, 0, 0], ["Cl", "2a", 0.5849, 0, 0.7421], ["Cl", "2a", 0.7485, 0, 0.258]]}}, "values": {"formation_energy_eV_per_atom": -1.603, "energy_above_hull_meV_per_atom": 0, "cohesive_energy_eV_per_atom": 4.56, "band_gap_eV": 0.0, "states_at_fermi_level_per_eV_per_atom": 0.04, "unenhanced_sommerfeld_coefficient_mJ_per_K2_per_mol_of_atoms": 0.09, "density_g_per_cm3": 6.04, "volume_Å3_per_atom": 20.81, "magnetic_order": "ferromagnetic", "kind_of_order_is_decided_in_this_method": false, "net_moment_μB_per_formula_unit": 2.0, "formation_energy_with_spin_orbit_eV_per_atom": -1.584, "band_gap_with_spin_orbit_eV": 0.0, "states_at_fermi_level_with_spin_orbit_per_eV_per_atom": 0.04, "dimensions_of_bonding": 2, "is_polar": true, "nearest_neighbours_Å": {"Pa–H": 2.19, "Pa–Cl": 2.89}, "neighbours": {"Pa": "3 H at 2.19 Å and 6 Cl at 2.89 Å", "H": "3 Pa at 2.19 Å", "Cl1": "3 Pa at 2.89 Å", "Cl2": "3 Pa at 2.89 Å"}, "shortest_distances_of_other_pairs_Å": {"Pa–Pa": 3.8}, "lowest_mixture_of_other_formulas": [{"formula": "PaCl3", "space_group": "P6_3/m", "share_of_atoms": 0.667, "formation_energy_eV_per_atom": -2.192, "structure_is_by_analogy": true}, {"formula": "PaH3", "space_group": "Pm-3n", "share_of_atoms": 0.333, "formation_energy_eV_per_atom": -0.423, "structure_is_from": "the Materials Project"}], "energy_above_that_mixture_meV_per_atom": -1}, "notes_on_the_results": {"notes": ["The states at the Fermi level are averaged over about 0.1 eV. Its bands overlap so little that this average may be what gives it most of them, so they and the Sommerfeld coefficient are only rough.", "The crystal's relaxation began in space group Cm with 4 atoms in the primitive cell, and ended within 0.03 Å of the higher symmetry of space group R3m.", "Through its 3 H and 6 Cl, Pa shares faces with 6 Pa.", "The strongest bonds, judged by their lengths, form layers, and the shortest contact between those is Cl–Cl at 3.64 Å.", "The moments on protactinium are the spins alone, without the orbital moment, which opposes the spin and is usually as large or larger. The real moments on protactinium, and their order, may be quite different, and in many such metals they vanish.", "The magnetic order is undecided, since the lowest states are too close to rank with confidence.", "Any gap is under 0.05 eV, as the valence and conduction bands touch or nearly do. DFT can miss strong correlation in the 5f bands of protactinium, so the real states at the Fermi level may be quite different.", "With spin–orbit coupling it has no gap, as the valence and conduction bands, of both spins together, touch. Without it there is none, as they touch."]}, "run_times": {"relaxation_and_ground_state": ["The learned potential PET-MAD, first guess at the structure, which DFT may not use (4 atoms): 17 s on 4 vCPUs (Intel Xeon).", "r²SCAN+rVV10 single point, 10 runs: from 6 s (4 atoms, 108 k-points, spin-polarised) to 13 s (8 atoms, 100 k-points, spin-polarised, light settings) on 4 vCPUs (AMD EPYC), summing to 98 s.", "r²SCAN+rVV10 single point, 4 runs (spin-polarised, light settings): from 7 s to 13 s (both of those: 16 atoms, 64 k-points) on 16 vCPUs (AMD EPYC), summing to 40 s.", "r²SCAN+rVV10 relaxation, 5 runs (spin-polarised): from 19 s (8 atoms, 240 k-points, 6 steps) to 79 s (8 atoms, 1,568 k-points, 5 steps) on 16 vCPUs (AMD EPYC), summing to 2.8 min.", "r²SCAN+rVV10 single point with band energies, 4 runs (4 atoms, 3,136 k-points, spin-polarised): from 12 s (bands at 20 k-points) to 25 s (bands at 968 k-points) on 16 vCPUs (AMD EPYC), summing to 69 s.", "r²SCAN+rVV10 single point with density of states (4 atoms, 1,728 k-points, spin-polarised): 15 s on 16 vCPUs (AMD EPYC).", "r²SCAN+rVV10+SOC single point with density of states (4 atoms, 1,728 k-points): 95 s on 16 vCPUs (AMD EPYC).", "r²SCAN+rVV10+SOC single point with band energies (4 atoms, 1,728 k-points, bands at 11 k-points): 26 s on 16 vCPUs (AMD EPYC).", "Together these used 2.0 vCPU-hours."]}}